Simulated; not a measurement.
{"step": "SiH3N(CH3)2* → N(CH3)2* + SiH3*", "covered_by": "Si*, 14 in the cell, or 14.4 a nm²", "face": "CsCl-type RuSi(110)", "about": "Part of a network of reactions for the thermal atomic layer deposition of RuSi on itself. The slab was cut from the crystal at rev-vdW-DF2's lattice (a = 2.931 Å), and is 6.3 Å thick, with its lowest 50% of atoms held and Ru and Si outermost. In rev-vdW-DF2 it had the lowest surface energy of 8 endings of 5 low-index faces that aren't polar, each in its smallest cell, at chemical potentials midway between those of the film's equilibria with its two neighbouring solids. In rev-vdW-DF2's tests of this slab with Cl, CO and an adatom, a finer k-mesh than the energies' moved an energy of adsorption by up to 0.03 eV (1.5%), a wider cell (where the site was the same) by 0.02 eV (1.1%), and more held layers by 0.04 eV (2.2%), where the percentages are of those energies' mean size. The film is taken to be this form of the crystal, though it may grow in another, or be amorphous.", "method": "Plane-wave PAW DFT in our DFT code. rev-vdW-DF2 made the structures and vibrations, from starts that learned potentials proposed, and r²SCAN+rVV10, optB88-vdW and RPBE are single points on those structures. optB88-vdW is close kin to rev-vdW-DF2, so their agreement shows little. RPBE has no dispersion, so it binds large fragments too weakly, to the slab and to each other. A star marks what is adsorbed. Energies are electronic, with no zero-point energy unless they say so. PET-MAD ran with D3 dispersion. The slab is Ru32Si32, with its lowest 32 atoms held, in a cell of 0.97 nm² by 25 Å, with a dipole correction. Its k-mesh is 2×2 shifted for structures and 3×3 for energies, which are extrapolated from a Gaussian smearing of 0.2 eV. Each energy had a search for lower electronic states. rev-vdW-DF2's also tested for a magnet, and the other methods have spin only where it found one. In a bond or a structure the slab's atoms are marked (s) and the layer's (l), and z is from the slab's highest atom under the layer alone. Atoms count as bonded within 1.22 times the sum of their covalent radii plus 0.1 Å, and hollows of different stacking aren't told apart. Wavenumbers are with the slab held still, so by the reduced mass the stretch of a bond to one of its atoms is too low, by up to about half where that atom is much the lighter. The layer is held still too, so the stretch of a heavy atom's bond to one of its light atoms can be several times too low. The layer serves as the surface. Its atoms stay near their places in the lowest arrangement found in which all touch the slab, and none of the slab's moves by over about 1.8 Å. Each energy is taken against that layer alone. Whatever the equation names is added to the whole layer. Whether such a layer would form, or last at a process's temperature, isn't tested here. Each reactant and product is at its lowest found, in a cell of its own with the whole layer. But SiH3N(CH3)2* was sought by landing the free molecule, so a lower form may lie behind a barrier. A path may pass through such a form, and the values still count from the given one.", "the_layer_alone_in_rev-vdW-DF2": {"copies_by_their_bonds": {"Si to 1 Ru and 1 Si": 10, "Si to 2 Ru and 1 Si": 4}, "contacts_of_bonding_length_between_copies": {"Si–Si": 22}}, "search": "The learned potential PET-MAD began 18 scans and 40 guesses with the bonds half made, and refined the lowest. DFT tried 2 of its lowest paths, and a lower one may exist. Moves between sites are taken to be faster than the step.", "known_errors": ["Against 15 barriers of small molecules on Ru, Rh, Ir and NiAl, derived from measurements (three are those of functionals that match molecular beams, one of them RPBE), the mean absolute error was 0.41 eV (46% of the mean size) in rev-vdW-DF2, 0.50 (55%) in r²SCAN+rVV10, 0.35 (39%) in optB88-vdW and 0.16 (18%) in RPBE. On average rev-vdW-DF2 put the 7 from the gas 0.56 eV (77%) too low, the 5 splittings on the surface 0.29 eV (31%) too low and the 3 recombinations 0.28 eV (22%) too high. In rev-vdW-DF2, 29 differences between them of over 0.2 eV (0.87 on average) were 58% off, and 86% had the right sign. So rev-vdW-DF2 missed our pass mark (0.2 eV and 25%, with differences under 50% off and 85% right in sign). RPBE met it. Trends between faces are barely tested. No measured case had a halogen, a precursor or a large ligand, or was on Mo or a silicide.", "That check is of clean faces. Among spectators only two values were checked, water's binding among O on Ru and CO's barrier to burning among O on Rh (with 0.44 of a layer, against the measured 0.5), and the mean absolute error was 0.18 eV (20% of the mean size) in rev-vdW-DF2, 0.33 (37%) in r²SCAN+rVV10, 0.18 (21%) in optB88-vdW and 0.27 (30%) in RPBE. These are too few for a pass.", "A lower arrangement may exist. A fragment that is no step's reactant has seldom had such a start.", "Of 161 random states and tops on covered faces, a search twice as long from another seed found one lower by over 0.1 eV for 29 (18%), by 1.12 eV at most, and only a higher one for 25. It found one for 1 of the 2 that had none.", "In 14 random cases with no spin in the narrower cells, VASP's r²SCAN+rVV10 gave the saddles' heights over their two ends within 0.008 eV of this program's on average (1.0% of their mean size), and 0.04 eV at worst."], "outcome": "The top is a saddle that was converged on DFT's forces, with a negative curvature along its mode. DFT relaxations from its two sides gave the structures before and after it. Those could stop at 0.05 eV/Å, so either may be a shelf and no true minimum.", "top_above_the_reactants_eV": {"covered": {"rev-vdW-DF2": 0.5, "r²SCAN+rVV10": 0.5, "optB88-vdW": 0.56, "RPBE": 0.64, "range": "0.14 eV, 25% of their mean size (0.06 eV without RPBE)"}, "clean": {"rev-vdW-DF2": 1.11, "r²SCAN+rVV10": 1.15, "optB88-vdW": 1.02, "RPBE": 1.11}}, "top_above_the_free_molecule_eV": {"covered": {"rev-vdW-DF2": -0.18, "r²SCAN+rVV10": -0.21, "optB88-vdW": -0.18, "RPBE": 0.94, "range": "1.15 eV, 305% of their mean size (0.03 eV without RPBE)", "signs": "differ, but only by RPBE's"}, "clean": {"rev-vdW-DF2": -1.0, "r²SCAN+rVV10": -1.18, "optB88-vdW": -0.92, "RPBE": 0.23}}, "top_above_the_products_eV": {"covered": {"rev-vdW-DF2": 0.84, "r²SCAN+rVV10": 0.76, "optB88-vdW": 0.93, "RPBE": 1.44, "range": "0.68 eV, 69% of their mean size (0.17 eV without RPBE)"}, "clean": {"rev-vdW-DF2": 0.47, "r²SCAN+rVV10": 0.42, "optB88-vdW": 0.47, "RPBE": 0.49}}, "reaction_energy_eV": {"covered": {"rev-vdW-DF2": -0.33, "r²SCAN+rVV10": -0.25, "optB88-vdW": -0.37, "RPBE": -0.8, "range": "0.55 eV, 126% of their mean size (0.12 eV without RPBE)", "signs": "agree"}, "clean": {"rev-vdW-DF2": 0.64, "r²SCAN+rVV10": 0.72, "optB88-vdW": 0.55, "RPBE": 0.62}}, "rise_of_the_top_from_the_clean_face_eV": {"rev-vdW-DF2": 0.82, "r²SCAN+rVV10": 0.96, "optB88-vdW": 0.74, "RPBE": 0.71, "range": "0.25 eV, 31% of their mean size (0.22 eV without RPBE)", "signs": "agree"}, "rates": {"about": "By transition-state theory, at kT/h over the highest in free energy of the top and the two sides, with no tunnelling, diffusion or count of equivalent paths. Where two fragments meet, a constant is per site, and is to be multiplied by both coverages. The adsorbate's atoms vibrate harmonically on a rigid slab, with imaginary modes and those under 50 cm⁻¹ raised to that, which understates the entropy of what is loosely bound. They leave out the layer's own vibrations and the entropy of its arrangements.", "°C": [200, 300, 400], "forward": {"rev-vdW-DF2_zero_point_change_to_the_top_eV": -0.02, "rev-vdW-DF2_prefactor_over_the_top_at_300_°C_per_s": "6.3e+11", "log10_rate_constant_per_s": {"rev-vdW-DF2": [6.7, 7.6, 8.2], "r²SCAN+rVV10": [6.7, 7.6, 8.2], "optB88-vdW": [6.1, 7.1, 7.8], "RPBE": [5.2, 6.3, 7.2], "range": [1.5, 1.3, 1.0], "range_without_RPBE": [0.6, 0.5, 0.4]}}, "backward": {"rev-vdW-DF2_zero_point_change_to_the_top_eV": 0.04, "rev-vdW-DF2_prefactor_over_the_top_at_300_°C_per_s": "3.4e+10", "log10_rate_constant_per_s": {"rev-vdW-DF2": [1.2, 2.8, 3.9], "r²SCAN+rVV10": [2.1, 3.5, 4.5], "optB88-vdW": [0.2, 2.0, 3.2], "RPBE": [-5.2, -2.5, -0.6], "range": [7.3, 6.0, 5.1], "range_without_RPBE": [1.9, 1.5, 1.3]}}, "from_the_gas": {"about": "Of an ideal gas that is trapped at every collision, and then either leaves or takes this step, on 15 sites a nm².", "collisions_per_site_and_s_at_10_Pa": [9300.0, 8500.0, 7800.0], "log10_chance_per_collision": {"rev-vdW-DF2": [-4.3, -4.5, -4.6], "r²SCAN+rVV10": [-3.9, -4.2, -4.3], "optB88-vdW": [-4.3, -4.5, -4.5], "RPBE": [-16.2, -14.3, -12.9], "range": [12.3, 10.1, 8.6], "range_without_RPBE": [0.4, 0.3, 0.3]}}}, "in_rev-vdW-DF2": {"apart": {"SiH3N(CH3)2*": "no bond to the slab", "N(CH3)2*": "N to 1 Si", "SiH3*": "Si to 1 Si"}, "along_the_path": {"before": {"eV_against_the_top_on_the_structures_mesh": -0.54, "parting_N5–Si10_Å": 1.8, "bonded": "N to 1 Si"}, "top": {"eV_against_the_top_on_the_structures_mesh": 0.0, "parting_N5–Si10_Å": 2.06, "bonded": "N to 1 Si; Si to 1 Si"}, "after": {"eV_against_the_top_on_the_structures_mesh": -0.57, "parting_N5–Si10_Å": 3.34, "bonded": "N to 1 Si; Si to 1 Si"}}, "at_the_top": {"bonds_to_the_slab_Å": {"N5–Si(l)": [1.92], "Si10–Si(l)": [2.64]}, "own_bonds_Å": {"C1–N5": 1.48, "N5–C6": 1.49, "N5–Si10": 2.06, "Si10–H11": 1.51, "Si10–H12": 1.49, "Si10–H13": 1.53}, "bader_charge_e": -0.38, "bader_charges_e": {"C1": 0.28, "N5": -1.42, "C6": 0.28, "Si10": 2.31}, "work_function_eV": {"the_layer_alone": 4.31, "with_it": 3.85}, "wavenumbers_cm-1": "198i 63 92 98 205 217 229 252 270 300 320 416 484 551 741 843 868 885 999 1064 1084 1096 1138 1190 1377 1403 1418 1428 1439 1444 1906 2019 2135 2919 2929 2981 2998 3009 3014", "structure_Å": "C1 0.00 0.00 5.26; H2 -0.96 -0.14 4.75; H3 -0.05 -0.47 6.25; H4 0.18 1.08 5.38; N5 1.10 -0.62 4.48; C6 2.38 -0.25 5.13; H7 2.58 0.82 5.01; H8 2.32 -0.50 6.20; H9 3.21 -0.82 4.69; Si10 0.85 -2.67 4.61; H11 1.32 -2.47 6.03; H12 -0.64 -2.66 4.58; H13 1.26 -4.13 4.49; Si(l) 1.05 -0.23 2.60; Si(l) 1.44 -2.84 2.04"}}, "notes": ["SiH3N(CH3)2* is bound differently on the clean face (N to 1 Si; Si to 2 Ru and 1 Si; H to 1 Ru (×2)), so the two faces' values are of unlike states.", "SiH3N(CH3)2* is taken as it lands from the gas, with no full bond from its Si to the slab. A form with one may be much lower, and may be the one in which it lands on another face.", "In RPBE the reactant lies above the free molecule at this structure, so barriers and rates from that state mean little there."], "doubts": ["Some of these results are doubtful; see the notes after them."], "notes_on_the_results": {"doubts": ["On PET-MAD 52 of 112 starts of SiH3N(CH3)2* on the clean face broke up, so it may split as it lands. Its state is only the lowest that stayed whole.", "N(CH3)2* moves an atom of the slab or the layer by 0.93 Å, so it doesn't simply lie on the face as that was cut.", "SiH3* moves distant atoms of the slab or the layer by up to 1.03 Å, so its energy may include a change of the face itself."]}, "run_times": ["a search for a fragment's layers with the learned potential PET-MAD (84 atoms): 1,604 s on 16 vCPUs (AMD EPYC).", "anneals by molecular dynamics, and relaxations with a learned potential, and not DFT (78 atoms): 102 s on one shared H100.", "relaxations with a learned potential, and not DFT (78 atoms): 2 s on one shared H100.", "rev-vdW-DF2 relaxation of a slab in our DFT code, 5 runs (78 atoms): 53 to 100 s each on 16 vCPUs (AMD EPYC, Intel Xeon).", "rev-vdW-DF2 single point on a slab in our DFT code, with a search for lower electronic states, 4 runs (78 to 91 atoms): 32 to 453 s each on 16 vCPUs (AMD EPYC, Intel Xeon).", "a search for a fragment's poses with the learned potential PET-MAD (91 atoms): 784 s on 16 vCPUs (AMD EPYC).", "a search for a step's saddles with the learned potential PET-MAD (91 atoms): 999 s on 16 vCPUs (Intel Xeon).", "rev-vdW-DF2 search for a saddle and its ends in our DFT code, with the learned potential PET-MAD choosing the steps (91 atoms): 1,124 s on 16 vCPUs (Intel Xeon).", "r²SCAN+rVV10 single point on a slab in our DFT code, with a search for lower electronic states, 2 runs (78 to 91 atoms): 114 to 121 s each on 16 vCPUs (AMD EPYC).", "optB88-vdW single point on a slab in our DFT code, with a search for lower electronic states, 2 runs (78 to 91 atoms): 37 s each on 16 vCPUs (AMD EPYC).", "RPBE single point on a slab in our DFT code, with a search for lower electronic states, 2 runs (78 to 91 atoms): 26 to 56 s each on 16 vCPUs (AMD EPYC, Intel Xeon).", "rev-vdW-DF2 force constants of an adsorbate by finite differences in our DFT code, 3 runs (91 atoms): 205 to 776 s each on 16 vCPUs (AMD EPYC, Intel Xeon)."]}